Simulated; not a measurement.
{"formula": "Zn0.75Mg1.25PN3", "space_group": "Cmc2_1", "property": "random alloy", "of": {"alloy": "(Zn1-xMgx)2PN3", "x": 0.625}, "method": {"name": "r²SCAN on a special quasirandom cell of 120 atoms, at 0 K and without the entropy of mixing; the gap is HSE06's without spin–orbit coupling, self-consistent on one k-point, plus what a dense mesh adds in the end members, and with degenerate band edges averaged", "program": "The DFT code, and icet 4.0 for the arrangement", "known_error": "In our tests on crystals other than halides to which it gave 4 to 6 eV, HSE06 missed 14 measured band gaps by 0.4 eV on average, nearly always too narrow, and 28 edges of absorption by as much, either way; in 15 alloys, mostly of tetrahedral semiconductors, its bowing was 0.2 eV off on average."}, "notes": ["The distances are means over each shared site's 4 nearest atoms.", "The formation energy is relative to hcp Mg, hcp Zn, black P (measured enthalpies usually start from red P or else from white P, which lies higher) and N₂ molecules.", "Coordinates of k are in the reciprocal axes of the conventional cell."], "structure": {"cell": {"a": 9.562, "b": 5.56, "c": 4.812}, "sites": [[{"Zn": 0.375, "Mg": 0.625}, "8b", 0.1642, 0.1636, 0], ["P", "4a", 0, 0.3387, 0.5056], ["N", "4a", 0, 0.3863, 0.8562], ["N", "8b", 0.1418, 0.1967, 0.4285]], "relaxed_in": "r²SCAN", "starting_structure": "one between the relaxed Zn2PN3 and Mg2PN3, both begun in the structure of Zn2PN3, which is a calculated one from the Materials Project"}, "values": {"band_gap_eV": 4.66, "band_gap_with_spin_orbit_eV": 4.66, "gap_type": "indirect", "valence_top_at": "near k = (0, 0, 0.48)", "conduction_bottom_at": "Γ", "least_direct_gap_at_the_points_calculated_eV": 5.65, "bowing_at_this_x_eV": 0.46, "end_members_gaps_in_this_structure_eV": {"Zn2PN3": 4.17, "Mg2PN3": 5.07}, "mixing_energy_meV_per_atom": 0.5, "interaction_parameter_eV_per_shared_site": 0.006, "formation_energy_eV_per_atom": -0.907, "density_g_per_cm3": 3.96, "volume_Å3_per_atom": 10.66, "volume_above_vegards_law_percent": 0.0, "mean_nearest_neighbour_distances_Å": {"Zn–N": 2.05, "Mg–N": 2.08}}, "ground_state": {"method": "r²SCAN", "program": "dft", "energy_above_hull_meV_per_atom": 0}, "notes_on_the_results": {"notes": ["The bowing is of the gap from near k = (0, 0, 0.48) to Γ, which is 4.27 eV in Zn2PN3 and 5.07 in Mg2PN3.", "The structure is the supercell's average, in Zn2PN3's symmetry, and the atoms lie up to 0.13 Å from its sites. A learned potential took the relaxation's first steps, and DFT finished it."]}, "run_times": {"this_property": ["r²SCAN single point, 2 runs (12 atoms): 10 s (72 k-points, spin-polarised) and 14 s (300 k-points) on 4 vCPUs (AMD EPYC).", "r²SCAN relaxation (12 atoms, 72 k-points, 6 steps): 11 s on 4 vCPUs (AMD EPYC).", "r²SCAN single point with band energies, 3 runs (12 atoms, 72 k-points): from 7 s (bands at 23 k-points) to 13 s (bands at 101 k-points) on 4 vCPUs (AMD EPYC), summing to 27 s.", "The learned potential PET-MAD, first guess at the structure, which DFT may not use (12 atoms): 20 s on 4 vCPUs (AMD EPYC).", "r²SCAN single point, 5 runs (12 atoms): from 9 s (72 k-points, spin-polarised) to 11 s (80 k-points) on 4 vCPUs (AMD EPYC), summing to 51 s.", "r²SCAN relaxation, 3 runs (12 atoms): from 7 s (48 k-points, 2 steps) to 11 s (48 k-points, 7 steps) on 4 vCPUs (AMD EPYC), summing to 28 s.", "r²SCAN relaxation (120 atoms, 2×2×2 k-mesh, 4 steps): 50 s on 16 vCPUs (AMD EPYC).", "r²SCAN single point with band energies, 5 runs (12 atoms): from 6 s (10 k-points, bands at 5 k-points) to 14 s (72 k-points, bands at 96 k-points) on 4 vCPUs (AMD EPYC), summing to 44 s.", "r²SCAN single point with band energies (120 atoms, 1 k-point, bands at 3 k-points): 23 s on 16 vCPUs (AMD EPYC).", "The learned potential PET-MAD, relaxations of the shaken end members, with the choice of their supercell (120 atoms): 58 s on 4 vCPUs (AMD EPYC).", "HSE06 single point with band energies, 4 runs (12 atoms, bands at 5 k-points): from 11 s (48 k-points) to 14 s (10 k-points) on 16 vCPUs (AMD EPYC), summing to 49 s.", "icet and the learned potential PET-MAD, search for a special quasirandom structure, and its relaxation to start DFT from (120 atoms): 3.5 min on 4 vCPUs (AMD EPYC).", "r²SCAN+SOC single point with band energies, 2 runs (12 atoms, 10 k-points, bands at 5 k-points): 12 to 13 s each on 4 vCPUs (AMD EPYC).", "HSE06 single point with unfolded bands (120 atoms, 1 k-point, bands at 3 k-points): 18 min on 16 vCPUs (AMD EPYC).", "Together these used 6.0 vCPU-hours.", "Its runs, timed or not, include those on its pure end members."]}}